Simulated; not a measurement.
{"formula": "HfO2", "space_group": "P4_2/nmc", "property": "dielectric response", "method": {"name": "r²SCAN perturbation theory, at 0 K", "program": "dft", "known_error": "In our tests against measurements, in r²SCAN, electronic permittivities under 5, in transition metals' compounds, were typically 10% off (4 crystals)."}, "notes": ["The indices and the reflectance, at normal incidence, hold well below the gap and above the vibrations, and the polarisability is by Clausius and Mossotti's relation. A single permittivity is a mean over directions, and the single index and the reflectance follow from the mean electronic permittivity. The principal indices are listed lowest first, and the birefringence is their spread.", "Tensors have x along a and y in the plane of a and b, and a Born tensor is that of the atom at its site's listed position, with a row for each direction of the field.", "The listed frequencies are harmonic, at Γ and transverse, with each degenerate set given once. Stability away from Γ wasn't calculated.", "The values leave out spin–orbit coupling.", "The remaining notes are on the crystal's structure and ground state.", "The gap in r²SCAN is typically 20 to 30% too narrow, by our tests."], "caution": "Some of these results are doubtful; see the notes after them.", "values": {"static_permittivity": null, "electronic_permittivity": 4.73, "ionic_permittivity": null, "refractive_index": 2.17, "principal_refractive_indices": [2.101, 2.21, 2.21], "birefringence": 0.109, "reflectance_below_the_gap": 0.137, "electronic_polarisability_Å3_per_formula_unit": 4.4, "static_permittivity_tensor": null, "electronic_permittivity_tensor": [[4.89, 0, 0], [0, 4.89, 0], [0, 0, 4.41]], "born_charges_e": [{"site": "Hf", "mean": 5.27, "tensor": [[5.51, 0, 0], [0, 5.51, 0], [0, 0, 4.78]]}, {"site": "O", "mean": -2.63, "tensor": [[-2.06, 0, 0], [0, -3.45, 0], [0, 0, -2.39]]}], "infrared_active_frequencies_cm-1": [59, 319, 465], "permittivity_that_each_adds": null, "other_optical_frequencies_cm-1": [102, 222, 314, 447, 604, 662, 676], "highest_polar_longitudinal_frequency_cm-1": 724}, "measured": ["Measured on HfO2 (phase not stated): electronic permittivity 4 (refractive index squared).", "Measured on HfO2 (phase not stated): electronic permittivity 4 (from refractive index squared).", "Measured on HfO2 (P21/c): highest zone-centre phonon 773 cm⁻¹ (Raman scattering).", "Measured on HfO2 (phase not stated): refractive index 2.08 (at 480 nm).", "Measured on HfO2 (phase not stated): refractive index 1.95 (infrared)."], "structure": {"origin_choice": 2, "cell": {"a": 3.577, "c": 5.202}, "sites": [["Hf", "2a", 0.75, 0.25, 0.75], ["O", "4d", 0.25, 0.25, 0.0539]], "relaxed_in": "r²SCAN", "starting_structure": "a calculated one from the Materials Project"}, "ground_state": {"method": "r²SCAN", "program": "dft", "energy_above_hull_meV_per_atom": 48, "magnetic_order": "none"}, "notes_on_the_results": {"notes": ["The static permittivity is too unsure to count as a result. It rests on a polar vibration so soft, at 59 cm⁻¹, that a small error in the forces would change it by more than a fifth. As calculated, the static permittivity would be 176 in the plane of a and b and 16.7 along c, with a mean of 123. The polar vibrations' mean frequency, weighted by what each adds and taken over inverse squares, is only roughly 61 cm⁻¹.", "The lowest optical vibration's kinetic energy is 92% O, and the highest one's 99% O.", "The structure's symmetry forbids piezoelectricity.", "The remaining notes are on the crystal's structure and ground state.", "The crystal lies 48 meV per atom above another structure of this formula, a measured one (COD 1528988) in space group P2_1/c."]}, "run_times": {"this_property": ["r²SCAN DFPT Γ-point phonons, permittivity and Born charges with their ground state (6 atoms, 150 k-points, 600-point k-mesh for the field's response in a reduced basis): 3.4 min on 4 vCPUs (Intel Xeon)."]}}